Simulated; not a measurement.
{"formula": "NbI5", "space_group": "P-1", "property": "relaxed structure and ground state", "method": {"name": "PBE", "program": "VASP 6.6.1", "in_general": "The crystal is relaxed with density functional theory in VASP, a plane-wave PAW code, using PBE, a GGA functional, with spin. DFT starts from a learned potential's guess (PET-MAD or PET-OMat) where that lies near the starting structure, and from the starting structure too where the guess goes far. A few collinear magnetic orders are tried wherever a moment survives, and the relaxation keeps the starting symmetry unless such an order lowers it. All this is at 0 K, for perfectly ordered crystals, without zero-point energy, spin–orbit coupling, a Hubbard U or long-range dispersion forces. VASP gives the energies, forces and stresses, and our own optimiser moves the atoms and the cell, with the stress corrected for the finite cutoff.", "caveats": ["Spin–orbit coupling, which is left out, may narrow this gap. In our tests on 207 iodides, pooled over methods from PBE and r²SCAN to hybrids and G₀W₀, it took 0.2 eV off the gap in the median, and up to 0.5."]}, "caution": "Some of these results are doubtful; see the notes after them.", "values": {"volume_Å3_per_atom": 46.65, "density_g_per_cm3": 4.32, "formation_energy_eV_per_atom": -0.441, "band_gap_eV": 0.97, "least_direct_gap_eV": 1.03, "magnetic_order": "none"}, "structure": {"cell": {"a": 7.648, "b": 8.173, "c": 10.764, "alpha": 109.59, "beta": 91.02, "gamma": 115.83}, "sites": [["Nb", "2i", 0.0985, 0.2139, 0.2205], ["I", "2i", 0.0796, 0.8291, 0.5734], ["I", "2i", 0.1204, 0.6321, 0.8504], ["I", "2i", 0.2213, 0.1737, 0.9575], ["I", "2i", 0.296, 0.0146, 0.2496], ["I", "2i", 0.4238, 0.5609, 0.3253]], "relaxed_in": "PBE", "starting_structure": "a measured one from the Crystallography Open Database", "before_relaxation": {"space_group": "P-1", "cell": {"a": 6.977, "b": 7.591, "c": 10.322, "alpha": 109.07, "beta": 90.93, "gamma": 116.17}, "sites": [["Nb", "2i", 0.1066, 0.2243, 0.2242], ["I", "2i", 0.0781, 0.8134, 0.5585], ["I", "2i", 0.1271, 0.6116, 0.8508], ["I", "2i", 0.2483, 0.1893, 0.9545], ["I", "2i", 0.3154, 0.0051, 0.2512], ["I", "2i", 0.4618, 0.5921, 0.3364]]}}, "measured": ["Measured at an unlisted temperature: a = 6.977 Å, b = 7.591 Å, c = 10.322 Å, α = 109.07°, β = 90.93° and γ = 116.17° (Zeitschrift für Naturforschung B 35, 12, 1980; COD 7221145). The relaxed volume is 22.9% larger. In the measured cell, the relaxed fractional coordinates put every atom within 0.26 Å of its measured place."], "notes_on_the_results": {"notes": ["Relaxed NbI₅: space group P-1, 12 atoms in the primitive cell, 46.65 Å³ per atom, 4.32 g/cm³", "Neighbours: Nb has 6 I at 2.67 to 2.96 Å [NbI₆ octahedron, uneven bonds, angles 78 to 105°]. I1 has 1 Nb at 2.67 Å. I2 has 1 Nb at 2.72 Å. I3 has 2 Nb at 2.95 and 2.96 Å (102° apart). I4 has 1 Nb at 2.74 Å. I5 has 1 Nb at 2.67 Å.", "The strongest bonds, judged by their lengths, form separate Nb₂I₁₀ groups, and the shortest contact between those is I–I at 4.20 Å.", "Formation energy: −0.441 eV per atom, from bcc Nb (space group Im-3m) and solid I₂ (space group Cmce).", "Magnetism: no moments survive from a start with parallel spins.", "Band gap (PBE): 0.97 eV, indirect, from a point near k = (0.21, −0.26, 0.16) to a point near k = (0.42, 0.1, −0.42). The least direct gap is 1.03 eV, at a point near k = (0.32, −0.28, 0.17). Spin–orbit coupling, which is left out, may narrow this gap. In our tests on 207 iodides, pooled over methods from PBE and r²SCAN to hybrids and G₀W₀, it took 0.2 eV off the gap in the median, and up to 0.5. Here k is in the reciprocal axes of the conventional cell."], "on_the_method": {"caveats": ["Its layers, chains or molecules are all but unbound in this functional, so its volume probably depends on where the relaxation stopped."]}}, "run_times": {"this_calculation": ["VASP, PBE single point (12 atoms, 12 k-points, spin-polarised, light settings): 65 s on 16 vCPUs (AMD EPYC).", "The learned potential PET-OMat, finite-difference Hessian to precondition DFT's relaxation, 3 runs (12 atoms): 9 to 12 s each on 4 vCPUs (AMD EPYC), summing to 31 s.", "VASP, PBE relaxation, 3 runs (12 atoms): from 3.7 min (3×3×3 k-mesh, 3 steps) to 8.3 min (24 k-points, 8 steps) on 16 vCPUs (AMD EPYC), summing to 19 min.", "VASP, PBE single point with band energies (12 atoms, 48 k-points, bands at 237 k-points): 9.8 min on 16 vCPUs (AMD EPYC).", "Together these used 7.9 vCPU-hours."]}}